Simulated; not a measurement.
{"formula": "NbVMoRu", "space_group": "P4mm", "property": "orbital make-up of the electronic states", "method": {"name": "r²SCAN, with Löwdin's projections of the states", "program": "our DFT code", "known_error": "In our tests on 61 crystals, our DFT code and VASP agreed within 0.05 eV on a centre and 1 point on a share nine times in ten, but another choice of orbitals often changes a share by 10 to 60% of itself, and typically moves a centre by 0.1 eV, or by 0.3 for an early metal's d and 0.7 for a metal's p."}, "notes": ["Our DFT code projects the states on free atoms' orbitals, made orthogonal by Löwdin's method, and our own script averages over energy, so counts and shares are approximate.", "A shell's centre is the mean energy of the middle 80% of its filled states, over all its element's atoms, and its marks are the means around their 10% and 90% points. Its count includes its share of the bonds, so a formally empty shell has one too.", "Energies are from the Fermi level, and states are counted down to −12 eV, or −17 for Nb 4d, V 3d and Mo 4d. A shell may have gaps between its marks, so its centre is a mean and needn't be a level. Weight in a distant band can pull a mark far out, and the centre too.", "Densities of states are of both spins, and are converged to about 5%, except beside narrow peaks and in dips. Those at the Fermi level are averaged over about 0.1 eV, so beside a steep edge they take in its tail.", "The rest of the states lies in shells that aren't named, such as most elements' outer s, or in no orbital, as between the atoms. Most metals' empty p shells aren't projected on, so their neighbours' counts and shares take in part of that weight."], "structure": {"cell": {"a": 3.109, "c": 6.232}, "sites": [["Nb", "1a", 0, 0, 0], ["V", "1a", 0, 0, 0.4954], ["Mo", "1b", 0.5, 0.5, 0.2648], ["Ru", "1b", 0.5, 0.5, 0.7437]], "relaxed_in": "r²SCAN", "starting_structure": "a calculated one from the Alexandria database"}, "values": {"filled_shells": {"Nb 4d": {"electrons_per_atom": 4.1, "centre_eV": -2.96, "lower_mark_eV": -4.8, "upper_mark_eV": -1.0}, "V 3d": {"electrons_per_atom": 3.8, "centre_eV": -2.27, "lower_mark_eV": -4.2, "upper_mark_eV": -0.7}, "Mo 4d": {"electrons_per_atom": 5.3, "centre_eV": -2.49, "lower_mark_eV": -4.4, "upper_mark_eV": -0.8}, "Ru 4d": {"electrons_per_atom": 7.3, "centre_eV": -3.2, "lower_mark_eV": -4.7, "upper_mark_eV": -1.4}}, "states_at_the_fermi_level_per_eV_per_atom": 0.4, "mean_states_per_eV_per_atom_in_ranges_from_the_fermi_level": {"−1.5 to 0 eV": 0.77, "−0.3 to 0 eV": 0.33, "0 to 0.3 eV": 0.58, "0 to 1.5 eV": 1.22}, "shares_at_the_fermi_level_percent": {"V 3d": 31, "Nb 4d": 20, "Ru 4d": 20, "Mo 4d": 14, "the rest": 15}, "states_at_the_fermi_level_per_eV_per_atom_of_its_element": {"Nb 4d": 0.33, "V 3d": 0.5, "Mo 4d": 0.22, "Ru 4d": 0.31}}, "ground_state": {"method": "r²SCAN", "program": "our DFT code", "energy_above_hull_meV_per_atom": 51, "magnetic_order": "none"}, "notes_on_the_results": {"notes": ["Within 1.5 eV of the Fermi level the density of states, per eV and atom and averaged over about 0.1 eV, is highest (1.95) at +1.10 eV. Within 1.5 eV of the Fermi level it is lowest (0.33) at −0.10 eV."]}, "run_times": {"this_property": ["Our DFT code, r²SCAN single point with density of states (4 atoms, 726 k-points, 4,851-point k-mesh for the density of states): 55 s on 4 vCPUs (Intel Xeon)."]}}